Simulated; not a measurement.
{"material": "amorphous Zr₀.₇Ti₀.₃O₁.₄₅N₀.₃₆ on 4H-SiC", "family": "amorphous insulators on GaN and silicon carbide", "design": {"channel": "4H-SiC", "host": "Zr", "guest": "Ti", "share": 0.3, "nitrogen": 0.2}, "what": "one cell of amorphous Zr₀.₇Ti₀.₃O₁.₄₅N₀.₃₆", "formula": "Ti11Zr26N14O53", "method": "Quenched from the melt with the learned potential PET-MAD, which also gave the vibrations, and relaxed with its cell in r²SCAN (our DFT code). The gap with vibrations is from one snapshot, so its difference from the gap at rest is noisy. A gap is at Γ. It passes over one filled level for every 20 anions, and up to as many empty ones that are spread over fewer than ten atoms. The optical permittivity is from r²SCAN in VASP.", "check_against_measurements": {"summary": "Barriers for holes were compared with 18 photoemission values from three groups, mostly of simple oxides on GaN. A change of insulator within one group's values was 0.63 eV off, against 1.03 eV for predicting no change, but among the metal oxides alone it was hardly better than predicting no change. Barriers for electrons failed the same check (1.6 eV off, no better than no change), and oxynitrides, the interface's own dipole and the other properties are unchecked.", "properties": {"barrier for holes": {"bar": "missed, with an error in a change of 0.63 eV, where 0.5 was allowed and predicting no change gives 1.03", "least_change_taken_as_resolved": "0.65 eV"}}, "failed": {"barrier for electrons": "an error in a change of 1.63 eV, against a bar of 0.50 and 1.60 for predicting no change"}}, "known_limit": "Against 12 measured cases on GaN and SiC, ten of this method's conduction edges were within about 0.8 eV, as often high as low. MgO's was about 3 eV too low, and that of an oxide of Al and Ti 1.5 eV too high. So a change in the barrier for electrons between insulators was no better than predicting none.", "caveats": ["By our own rule, a cell is partly crystallised if its cations' strongest Bragg peak is over half a perfect crystal's. Glassy ones have 0.15 to 0.4 of it, and some lie between.", "The hybrid's gaps of these glasses can miss those of real films by about 2 eV either way. Silica's is 9.9 eV against a measured 8.9 (Afanas'ev and Stesmans, 2000), and MgO's barriers on GaN are 2.3 eV for holes and 0.1 for electrons, against a measured 1.2 and 2.8 (Supardan and colleagues, 2019)."], "quench_ps": 13.8, "partly_crystallised": false, "density_g_cm3": 4.901, "optical_permittivity_zz": 5.459, "gap_ev": {"r2scan": 2.919, "hse06": 3.809, "dielectric_dependent_pbe0": 4.001, "dielectric_dependent_pbe0_with_vibrations": 3.956}, "cations": {"Ti": {"anions_around": 5.182, "median_bond_angstrom": 1.943}, "Zr": {"anions_around": 6.346, "median_bond_angstrom": 2.151}}, "largest_force_left_ev_angstrom": 0.052, "structure_from_learned_potential": {"lattice_angstrom": [[11.009, 0.0, 0.0], [0.0, 11.009, 0.0], [0.0, 0.0, 11.009]], "sites_fractional": [["O", 0.1421, 0.5957, 0.4314], ["Ti", 0.9944, 0.7715, 0.2804], ["Zr", 0.3287, 0.9102, 0.8267], ["Zr", 0.9779, 0.5583, 0.5096], ["O", 0.4926, 0.9519, 0.745], ["O", 0.806, 0.8231, 0.7276], ["O", 0.9391, 0.4943, 0.3294], ["Ti", 0.1892, 0.9434, 0.283], ["Ti", 0.1204, 0.6966, 0.7912], ["Zr", 0.2642, 0.4477, 0.9774], ["O", 0.6634, 0.0236, 0.3733], ["N", 0.838, 0.2205, 0.0506], ["Zr", 0.288, 0.2146, 0.4374], ["Zr", 0.1917, 0.7567, 0.0685], ["O", 0.8943, 0.2024, 0.3503], ["O", 0.8308, 0.5995, 0.6444], ["O", 0.8121, 0.9823, 0.1517], ["O", 0.7809, 0.7056, 0.0136], ["Zr", 0.2706, 0.6868, 0.5322], ["O", 0.0615, 0.1243, 0.1432], ["Zr", 0.4902, 0.6137, 0.8845], ["Ti", 0.806, 0.7705, 0.5643], ["O", 0.3264, 0.2793, 0.6147], ["O", 0.5662, 0.3437, 0.0324], ["N", 0.8235, 0.0219, 0.8764], ["Zr", 0.735, 0.3707, 0.9603], ["O", 0.0771, 0.1016, 0.8551], ["Zr", 0.7846, 0.3774, 0.3266], ["O", 0.163, 0.8663, 0.9132], ["Zr", 0.5411, 0.1571, 0.3092], ["N", 0.3696, 0.4903, 0.8109], ["O", 0.9078, 0.3849, 0.5402], ["Zr", 0.9909, 0.9349, 0.8411], ["N", 0.6737, 0.0736, 0.6627], ["O", 0.7024, 0.2668, 0.4776], ["N", 0.594, 0.8057, 0.2072], ["O", 0.3913, 0.222, 0.8281], ["Zr", 0.2034, 0.2069, 0.7616], ["O", 0.2903, 0.0484, 0.7119], ["O", 0.5629, 0.1057, 0.1173], ["N", 0.6388, 0.1761, 0.8936], ["Zr", 0.4698, 0.4189, 0.1793], ["Zr", 0.0234, 0.2541, 0.0232], ["O", 0.6554, 0.5215, 0.8782], ["O", 0.0767, 0.8743, 0.1521], ["O", 0.3491, 0.2943, 0.051], ["Ti", 0.7352, 0.8253, 0.1222], ["O", 0.6594, 0.7583, 0.4917], ["O", 0.9309, 0.1245, 0.59], ["Ti", 0.7648, 0.1604, 0.782], ["O", 0.5582, 0.3064, 0.6667], ["N", 0.0788, 0.6516, 0.1881], ["Zr", 0.4769, 0.1361, 0.6723], ["N", 0.0483, 0.4086, 0.1185], ["O", 0.4016, 0.7859, 0.957], ["O", 0.9389, 0.73, 0.4567], ["O", 0.4386, 0.5468, 0.0389], ["N", 0.1309, 0.344, 0.8825], ["O", 0.1806, 0.618, 0.9361], ["Zr", 0.5378, 0.5956, 0.4651], ["N", 0.3703, 0.5343, 0.5356], ["O", 0.8498, 0.924, 0.521], ["O", 0.4494, 0.9901, 0.2769], ["O", 0.4004, 0.284, 0.308], ["O", 0.1358, 0.3294, 0.4042], ["Zr", 0.132, 0.4752, 0.2698], ["Zr", 0.6611, 0.917, 0.8059], ["Zr", 0.042, 0.9629, 0.5228], ["Zr", 0.712, 0.4024, 0.6147], ["N", 0.0065, 0.9624, 0.336], ["O", 0.9728, 0.7439, 0.8707], ["Ti", 0.7312, 0.0918, 0.0241], ["Zr", 0.7678, 0.0964, 0.506], ["O", 0.2847, 0.4799, 0.1786], ["Ti", 0.4226, 0.43, 0.6645], ["O", 0.5183, 0.5411, 0.2982], ["Ti", 0.4699, 0.2016, 0.9772], ["O", 0.5763, 0.528, 0.6408], ["O", 0.2728, 0.7563, 0.7118], ["O", 0.1426, 0.1194, 0.5218], ["Ti", 0.9354, 0.0774, 0.2334], ["O", 0.6375, 0.9147, 0.9951], ["O", 0.4257, 0.7562, 0.4503], ["Zr", 0.9169, 0.5589, 0.1027], ["N", 0.8976, 0.4999, 0.9222], ["O", 0.2407, 0.0896, 0.308], ["O", 0.0561, 0.8731, 0.6834], ["O", 0.4528, 0.1205, 0.4857], ["O", 0.0861, 0.3037, 0.6547], ["O", 0.3884, 0.0308, 0.9695], ["Zr", 0.551, 0.8718, 0.3693], ["O", 0.1882, 0.8576, 0.4342], ["O", 0.6277, 0.307, 0.2554], ["O", 0.3037, 0.8473, 0.1801], ["Zr", 0.7922, 0.6521, 0.8369], ["Zr", 0.4676, 0.922, 0.0977], ["Ti", 0.0194, 0.2528, 0.5114], ["N", 0.817, 0.326, 0.7683], ["N", 0.0771, 0.5781, 0.6832], ["O", 0.776, 0.4542, 0.1456], ["O", 0.6176, 0.7377, 0.8148], ["O", 0.8508, 0.7348, 0.2228], ["O", 0.7104, 0.4974, 0.4448], ["Zr", 0.9924, 0.4246, 0.775]]}, "structure_after_r2scan": {"lattice_angstrom": [[11.017, -0.145, 0.039], [-0.145, 11.043, -0.022], [0.039, -0.022, 10.981]], "sites_fractional": [["O", 0.1396, 0.5923, 0.4349], ["Ti", 0.9976, 0.772, 0.2758], ["Zr", 0.3285, 0.9111, 0.8269], ["Zr", 0.971, 0.5579, 0.5078], ["O", 0.4933, 0.9517, 0.7456], ["O", 0.8058, 0.8225, 0.7271], ["O", 0.9389, 0.4963, 0.3237], ["Ti", 0.1986, 0.9391, 0.2894], ["Ti", 0.1177, 0.6995, 0.794], ["Zr", 0.259, 0.4487, 0.9867], ["O", 0.664, 0.0183, 0.3771], ["N", 0.8387, 0.2256, 0.0436], ["Zr", 0.2901, 0.2174, 0.438], ["Zr", 0.1989, 0.761, 0.0656], ["O", 0.8926, 0.1944, 0.3476], ["O", 0.8276, 0.6005, 0.6387], ["O", 0.8148, 0.9835, 0.149], ["O", 0.7671, 0.7052, 0.0086], ["Zr", 0.2692, 0.6814, 0.5378], ["O", 0.0615, 0.1259, 0.1438], ["Zr", 0.4896, 0.6134, 0.8898], ["Ti", 0.8062, 0.7703, 0.5609], ["O", 0.3259, 0.2818, 0.616], ["O", 0.5637, 0.347, 0.0314], ["N", 0.8209, 0.0232, 0.8762], ["Zr", 0.7326, 0.3733, 0.9588], ["O", 0.0748, 0.1011, 0.8517], ["Zr", 0.7861, 0.3743, 0.3246], ["O", 0.1611, 0.8689, 0.913], ["Zr", 0.5495, 0.1602, 0.318], ["N", 0.3695, 0.4918, 0.8136], ["O", 0.9014, 0.3785, 0.524], ["Zr", 0.9868, 0.9348, 0.842], ["N", 0.6753, 0.0758, 0.6634], ["O", 0.6935, 0.2563, 0.4681], ["N", 0.5929, 0.8079, 0.207], ["O", 0.3916, 0.2229, 0.8274], ["Zr", 0.2009, 0.2081, 0.7541], ["O", 0.2922, 0.0493, 0.7145], ["O", 0.5688, 0.1067, 0.1218], ["N", 0.6385, 0.1781, 0.8954], ["Zr", 0.4697, 0.4166, 0.1808], ["Zr", 0.025, 0.2519, 0.0236], ["O", 0.652, 0.5202, 0.8766], ["O", 0.0864, 0.8755, 0.154], ["O", 0.3463, 0.295, 0.0486], ["Ti", 0.7338, 0.8243, 0.1198], ["O", 0.6596, 0.7578, 0.4886], ["O", 0.9344, 0.1243, 0.5883], ["Ti", 0.7657, 0.162, 0.7834], ["O", 0.5575, 0.3047, 0.6668], ["N", 0.0855, 0.6536, 0.1884], ["Zr", 0.4764, 0.1343, 0.674], ["N", 0.0529, 0.4133, 0.1106], ["O", 0.3938, 0.7881, 0.9615], ["O", 0.9349, 0.7267, 0.4499], ["O", 0.4333, 0.548, 0.0447], ["N", 0.1325, 0.3418, 0.8806], ["O", 0.1773, 0.6182, 0.9354], ["Zr", 0.5389, 0.5944, 0.4659], ["N", 0.3695, 0.5316, 0.5396], ["O", 0.8538, 0.9236, 0.5202], ["O", 0.4507, 0.9925, 0.2824], ["O", 0.4061, 0.2793, 0.3081], ["O", 0.1369, 0.3257, 0.3997], ["Zr", 0.13, 0.476, 0.2708], ["Zr", 0.6608, 0.9148, 0.8053], ["Zr", 0.0478, 0.9649, 0.5264], ["Zr", 0.7095, 0.3972, 0.61], ["N", 0.0121, 0.9577, 0.3388], ["O", 0.9692, 0.7456, 0.8765], ["Ti", 0.7312, 0.0943, 0.0265], ["Zr", 0.7713, 0.093, 0.5054], ["O", 0.2852, 0.4707, 0.1868], ["Ti", 0.4233, 0.4301, 0.6673], ["O", 0.5179, 0.5414, 0.299], ["Ti", 0.4671, 0.203, 0.9758], ["O", 0.5784, 0.524, 0.6375], ["O", 0.2699, 0.7587, 0.7139], ["O", 0.1473, 0.1247, 0.534], ["Ti", 0.9402, 0.0693, 0.2371], ["O", 0.637, 0.9153, 0.9953], ["O", 0.4244, 0.7512, 0.4546], ["Zr", 0.919, 0.5625, 0.0994], ["N", 0.8942, 0.5056, 0.9189], ["O", 0.2391, 0.0892, 0.3136], ["O", 0.0534, 0.8731, 0.6842], ["O", 0.4505, 0.1224, 0.489], ["O", 0.0828, 0.3134, 0.652], ["O", 0.3912, 0.0328, 0.9717], ["Zr", 0.5459, 0.8702, 0.3706], ["O", 0.1913, 0.8583, 0.4418], ["O", 0.6288, 0.3113, 0.252], ["O", 0.31, 0.8466, 0.185], ["Zr", 0.7896, 0.6524, 0.834], ["Zr", 0.4708, 0.9272, 0.1012], ["Ti", 0.0202, 0.255, 0.5111], ["N", 0.8189, 0.3293, 0.7622], ["N", 0.0723, 0.5831, 0.6831], ["O", 0.7804, 0.4538, 0.1418], ["O", 0.6132, 0.7369, 0.8112], ["O", 0.8561, 0.7333, 0.2101], ["O", 0.7095, 0.4923, 0.4413], ["Zr", 0.9966, 0.4279, 0.7804]]}, "run_times": ["r²SCAN and HSE06 on the channel's crystal in our DFT code (8 atoms): 8 s on 16 vCPUs (Intel Xeon).", "melt, quench and vibrations of the glass with PET-MAD, 6 runs (104 atoms): 1,707 to 2,319 s each on 4 vCPUs (AMD EPYC).", "r²SCAN relaxation of the glass in our DFT code, 6 runs (104 atoms): 176 to 435 s each on 16 vCPUs (AMD EPYC, Intel Xeon).", "levels of the glass in our DFT code, once with HSE06 and twice with dielectric-dependent PBE0, 6 runs (104 atoms): 239 to 404 s each on 16 vCPUs (AMD EPYC, Intel Xeon).", "melt and quench of the insulator on the channel with PET-MAD, 10 runs (272 atoms): 849 to 2,613 s each on 16 vCPUs (AMD EPYC, Intel Xeon).", "r²SCAN relaxation of the stack in our DFT code, 10 runs (368 atoms): 229 to 447 s each on 16 vCPUs (Intel Xeon)."]}